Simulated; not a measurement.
{"formula": "FeAl", "space_group": "Cmmm", "property": "plasma frequency and Fermi velocity", "method": {"name": "r²SCAN", "program": "The DFT code and BoltzTraP2 26.3.1", "known_error": "In our tests on 28 metals, its plasma frequencies missed the measured ones by 13% in the median and were mostly too high, most of all in the magnets Fe and FeSn, at 1.7 and 2.6 times the measured."}, "notes": ["BoltzTraP2 interpolated the bands from 376 irreducible k-points. The sums over the Fermi surface are at 300 K, without spin–orbit coupling, averaged over magnetic domains. The plasma frequency is Drude's, unscreened. All electrons are taken to have one mean free path λ, which isn't calculated. Correlations that make electrons heavier are left out.", "These are the figures of the magnetic order that is given, and can change much with that order.", "The remaining notes are on the crystal's structure and ground state.", "r²SCAN puts the magnetic metals Cr, Fe and Co too low in energy beside many of their compounds, so one that has been made can seem unstable, most of all where that element is among its competing phases.", "r²SCAN can give a metal moments that are too large, or that the real one lacks, and can choose the wrong order."], "caution": "The crystal's structure or ground state is in some doubt; see the notes after the results.", "structure": {"cell": {"a": 3.849, "b": 11.851, "c": 3.356}, "sites": [["Fe", "2a", 0, 0, 0], ["Fe", "4j", 0, 0.1589, 0.5], ["Al", "2c", 0.5, 0, 0.5], ["Al", "4i", 0, 0.3274, 0]], "relaxed_in": "r²SCAN", "starting_structure": "a calculated one from the Alexandria database"}, "values": {"plasma_frequency_eV": 2.4, "rms_fermi_velocity_1e5_m_per_s": 3.02, "resistivity_times_mean_free_path_1e-16_ohm_m2": 27.4, "lowest_plasma_frequency_eV": 2.07, "highest_plasma_frequency_eV": 2.86, "resistivity_times_mean_free_path_along_best_axis_1e-16_ohm_m2": 20.1, "resistivity_times_mean_free_path_along_worst_axis_1e-16_ohm_m2": 34.3}, "ground_state": {"method": "r²SCAN", "program": "dft", "energy_above_hull_meV_per_atom": 16, "magnetic_order": "antiferromagnetic"}, "notes_on_the_results": {"notes": ["The plasma frequency is 2.86 eV along a, 2.19 along c and 2.07 along b, with a root mean square of 2.40. On their own k-mesh, these sums have 0.31 states per eV and atom at the Fermi level.", "The resistivity times λ is 20.1 × 10⁻¹⁶ Ω m² along a, 32.6 along c and 34.3 along b, with a harmonic mean of 27.4.", "The remaining notes are on the crystal's structure and ground state.", "The crystal's relaxation moved far from the starting structure.", "In its magnetic order, a distortion strains the crystal by up to 0.9% and shifts atoms by up to 0.03 Å, which is averaged out in the structure that is given."]}, "run_times": {"this_property": ["r²SCAN single point with band energies, 3 runs (12 atoms, 720 k-points, spin-polarised): from 19 s (bands at 140 k-points) to 27 s (bands at 376 k-points) on 16 vCPUs (AMD EPYC), summing to 72 s.", "BoltzTraP2, band interpolation and Boltzmann transport, 2 runs (12 atoms): 5 s (10 bands, 140 irreducible k-points) and 5 s (12 bands, 376 irreducible k-points) on 4 vCPUs (AMD EPYC).", "Together these used 20 vCPU-minutes."]}}